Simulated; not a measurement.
{"formula": "CaCuMg14O16", "space_group": "P4/mmm", "property": "band gap and magnetic moments under pressure", "method": {"name": "r²SCAN, from cells of slightly less and more volume with the shape and atoms relaxed, at 0 K", "program": "dft", "known_error": "In our tests of r²SCAN on nine mostly stiff crystals without moments, the gap's dE/d ln V was on average 1.0 eV from the measured one and its dE/dP 7 meV per GPa, though a soft crystal's error per GPa can be many times that, and those tests say nothing of a magnet's slopes."}, "notes": ["The remaining notes are on the crystal's structure and ground state.", "r²SCAN can choose the wrong magnetic order, or give one to a crystal that really has none."], "caution": "Some of these results are doubtful; see the notes after them.", "structure": {"cell": {"a": 8.489, "c": 4.276}, "sites": [["Ca", "1a", 0, 0, 0], ["Cu", "1c", 0.5, 0.5, 0], ["Mg", "2f", 0, 0.5, 0], ["Mg", "4j", 0.254, 0.254, 0], ["Mg", "4m", 0.2561, 0, 0.5], ["Mg", "4o", 0.2523, 0.5, 0.5], ["O", "1b", 0, 0, 0.5], ["O", "1d", 0.5, 0.5, 0.5], ["O", "2e", 0, 0.5, 0.5], ["O", "4k", 0.2506, 0.2506, 0.5], ["O", "4l", 0.264, 0, 0], ["O", "4n", 0.251, 0.5, 0]], "relaxed_in": "r²SCAN", "starting_structure": "a calculated one from the Alexandria database"}, "values": {"gap_slope_with_pressure_meV_per_GPa": -4.8, "gap_slope_with_log_volume_eV": 0.77, "least_direct_gap_slope_with_log_volume_eV": null, "log_moment_slope_with_log_volume": null, "hydrostatic_bulk_modulus_GPa": 161}, "ground_state": {"method": "r²SCAN", "program": "dft", "energy_above_hull_meV_per_atom": 55, "band_gap_eV": 0.13, "magnetic_order": "ferromagnetic"}, "notes_on_the_results": {"notes": ["With 1% less and more volume (steps of 0.01 in ln V), and the shape and atoms relaxed, in the same magnetic order, the pressure changes by +1.65 and −1.58 GPa, which is a bulk modulus of 161 GPa. Each 1% of volume changes a by 0.33% and c by 0.35%.", "The r²SCAN gap changes by −8 meV when squeezed and by +8 meV when stretched, so dE/d ln V is 0.77 eV and dE/dP is −4.8 meV per GPa.", "The least direct gap is given no slope, since the cell folds the bands of a smaller one.", "The moments are too weak for a slope, at 0.035 μB per atom. From the squeezed cell to the stretched one, the integral of the spin density's size is 0.035, 0.035 and 0.035 μB per atom.", "A slope of under 1 eV in the volume is within the method's error, so even its sign is unsure.", "The remaining notes are on the crystal's structure and ground state.", "Another structure of this formula, one from the Materials Project in space group Pmmm, lies 6 meV per atom below the crystal.", "The gap depends on the magnetic order: on the k-points of the final runs in r²SCAN, an order with opposed spins at +10.0 meV per Cu has a gap about 0.4 eV wider than the given order's.", "A distortion to a lower symmetry strains the crystal by up to 0.5% and shifts atoms by up to 0.05 Å, which is averaged out in the structure that is given.", "Without a U, the gap in r²SCAN of a compound with moments on an open d shell can be several times too narrow."]}, "run_times": {"this_property": ["r²SCAN relaxation in a fixed cell, 6 runs (64 atoms, 72 k-points, spin-polarised): from 74 s (1 step) to 4.1 min (5 steps) on 16 vCPUs (Intel Xeon), summing to 13 min.", "r²SCAN single point, 3 runs (32 atoms, spin-polarised): from 18 s to 35 s (both of those: 108 k-points) on 16 vCPUs (Intel Xeon), summing to 83 s.", "r²SCAN single point with band energies, 3 runs (32 atoms, spin-polarised): from 65 s (144 k-points, bands at 112 k-points) to 89 s (108 k-points, bands at 113 k-points) on 16 vCPUs (Intel Xeon), summing to 3.9 min.", "Together these used 4.9 vCPU-hours."]}}